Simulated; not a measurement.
{"formula": "FeInIrO6", "space_group": "P-31c", "property": "infrared spectrum", "method": {"name": "r²SCAN+U (U = 2.5 eV on Fe), from the harmonic vibrations at Γ and the Born charges, with those charges from Berry phases, and with the electronic permittivity in HSE06", "program": "dft", "known_error": "In our tests of r²SCAN on 200 measured infrared and Raman lines of 41 crystals, half of the frequencies were within 1.6% and nine in ten within 7%, soft ones worst, but no intensity was compared with a measurement; none of those tests was on a magnet."}, "notes": ["By symmetry, the optical modes are 3A1g + 8Eg, seen in Raman spectra alone; 5A2u + 9Eu, seen in infrared spectra alone; and 4A1u + 5A2g, seen in neither.", "Only a few kinds of bond are examined in naming a mode's motion, so it may also stretch others.", "The magnetic order has less symmetry than the atoms, and the modes are averaged over its domains, so any splitting that it causes is left out.", "The lines are at their harmonic, transverse frequencies. Stability away from Γ wasn't calculated. Intensities are areas, averaged over directions and for a mole of the formula as it's written. A relative one has the largest as 100, and is null where symmetry forbids the line. Brackets give the direction of the field that is absorbed. Only the main shares of the kinetic energy are given.", "The remaining notes are on the crystal's structure and ground state.", "The ground state's band edges weren't searched for again with spin–orbit coupling, so its gap with that may be too wide. The ground state's two gaps alone don't show whether spin–orbit coupling has inverted the bands.", "The magnetic orders were compared without spin–orbit coupling, which is strong on Ir, and can change which is lowest.", "r²SCAN+U can choose the wrong magnetic order, or give one to a crystal that really has none."], "caution": "Some of these results are doubtful; see the notes after them.", "values": {"infrared_active_lines": 14, "strongest_line_cm-1": null}, "structure": {"cell": {"a": 5.203, "c": 8.589}, "sites": [["Fe", "2b", 0, 0, 0], ["In", "2c", "1/3", "2/3", 0.25], ["Ir", "2d", "2/3", "1/3", 0.25], ["O", "12i", 0.0318, 0.3521, 0.6244]], "relaxed_in": "r²SCAN+U (U = 2.5 eV on Fe)", "starting_structure": "a calculated one from the Alexandria database"}, "ground_state": {"method": "r²SCAN+U", "program": "dft", "energy_above_hull_meV_per_atom": 145, "magnetic_order": "antiferromagnetic", "kind_of_order_is_decided_in_this_method": false}, "notes_on_the_results": {"notes": ["In our tests HSE06's electronic permittivity was 5% below the measured one in MnO, and 7 to 25% below PBEsol+U's in four oxides. In r²SCAN+U the least direct gap is only 0.28 eV, under our limit of 0.3 eV, below which the response to a field may not be converged. So the spectrum's numbers are only as calculated, and none but the number of lines counts as a value.", "The Born charges, as means over directions and each element's atoms, are 5.65 for Fe, 3.41 for In, 8.84 for Ir and −2.98 for O. A line's dipole needn't follow from the mean Born charges, since their principal values run from 1.39 to 4.42 for In and from −5.27 to −1.33 for O.", "Spin–orbit coupling may invert the bands, and these values, which leave it out, could then be far off.", "The remaining notes are on the crystal's structure and ground state.", "The magnetic order is undecided, since the states that were compared may fill their orbitals differently.", "In its magnetic order, a distortion strains the crystal by up to 0.3% and shifts atoms by up to 0.02 Å, which is averaged out in the structure that is given.", "The crystal has moments on Ir, which has no U, and in our tests on such compounds so narrow a gap in r²SCAN+U was typically a seventh of HSE06's."]}, "run_times": {"this_property": ["r²SCAN+U finite-difference Γ-point phonons with their ground state (36 atoms, 90 k-points, spin-polarised): 16 min on 16 vCPUs (AMD EPYC).", "r²SCAN+U single point with Berry-phase polarisation, 28 runs (36 atoms, 140 k-points, spin-polarised): 30 s to 3.7 min each on 16 vCPUs, summing to 56 min.", "HSE06 single point (36 atoms, 24 k-points, spin-polarised): 12 min on 16 vCPUs (AMD EPYC).", "HSE06 DFPT permittivity and Born charges with their ground state (36 atoms, 24 k-points, further k-points of its own for the field's response, spin-polarised): 37 min on 32 vCPUs (Intel Xeon).", "Together these used 42 vCPU-hours."]}}